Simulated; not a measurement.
{"formula": "Y6CrGe2S14", "space_group": "P1", "property": "magnetic ground state among collinear orders", "method": {"name": "r²SCAN", "program": "dft", "known_error": "On insulators without a U in our tests, it told rightly whether a magnet has a net moment or is an antiferromagnet in 124 of 135, missed measured ordered moments by 0.4 μB on average, and gave an order to 9 of 22 that really have none. Its competing phases and elements may have used one too. Put on one zero, their energies agreed within 0.13 meV per atom in nine of ten, but about one magnetic run in fifty ended in another state."}, "notes": ["The moments are spins alone, and a site's is that within a sphere whose radius is about 0.4 of its atom's shortest bond."], "caution": "Some of these results are doubtful; see the notes after them.", "values": {"magnetic_order": "antiferromagnetic", "kind_of_order_is_decided_in_this_method": true, "net_moment_μB_per_formula_unit": 0.0, "site_moments_μB": {"Cr": [3.28, -3.28]}, "list_of_orders": [{"order": "the ground state's order (spins opposed in all of the Cr–Cr pairs at 5.90 Å, all at 9.68 Å and none at 9.78 Å)", "energy_meV_per_magnetic_atom": -4.6}, {"order": "spins opposed in all of the Cr–Cr pairs at 5.90 Å, none at 9.68 Å and none at 9.78 Å", "energy_meV_per_magnetic_atom": -4.5}, {"order": "spins opposed in all of the Cr–Cr pairs at 5.90 Å, all at 9.68 Å and all at 9.78 Å", "energy_meV_per_magnetic_atom": -4.4}, {"order": "spins opposed in all of the Cr–Cr pairs at 5.90 Å, none at 9.68 Å and all at 9.78 Å", "energy_meV_per_magnetic_atom": -4.2}, {"order": "parallel spins", "energy_meV_per_magnetic_atom": 0}]}, "structure": {"cell": {"a": 5.897, "b": 9.684, "c": 9.783, "alpha": 60.57, "beta": 89.49, "gamma": 89.98}, "sites": [["Y", "1a", 0, 0, 0], ["Y", "1a", 0.0007, 0.5028, 0.9211], ["Y", "1a", 0.492, 0.6438, 0.1419], ["Y", "1a", 0.4914, 0.7239, 0.5634], ["Y", "1a", 0.4941, 0.2177, 0.64], ["Y", "1a", 0.9953, 0.0859, 0.414], ["Cr", "1a", 0.8036, 0.865, 0.7743], ["Ge", "1a", 0.4229, 0.1938, 0.1124], ["Ge", "1a", 0.9138, 0.5305, 0.4463], ["S", "1a", 0.0387, 0.1076, 0.6816], ["S", "1a", 0.0411, 0.7663, 0.6316], ["S", "1a", 0.0559, 0.7067, 0.0396], ["S", "1a", 0.2629, 0.9568, 0.2553], ["S", "1a", 0.2636, 0.3434, 0.1999], ["S", "1a", 0.2673, 0.2852, 0.8769], ["S", "1a", 0.2864, 0.5266, 0.4508], ["S", "1a", 0.5565, 0.0167, 0.52], ["S", "1a", 0.5723, 0.9601, 0.923], ["S", "1a", 0.5731, 0.6222, 0.8788], ["S", "1a", 0.7563, 0.3838, 0.3554], ["S", "1a", 0.756, 0.7674, 0.3046], ["S", "1a", 0.7545, 0.4383, 0.6818], ["S", "1a", 0.7948, 0.1974, 0.1097]], "relaxed_in": "r²SCAN", "starting_structure": "a calculated one from the Materials Project"}, "ground_state": {"method": "r²SCAN", "program": "dft", "energy_above_hull_meV_per_atom": 16}, "notes_on_the_results": {"notes": ["By their coarse meshes of k-points, the list's energies can be several meV off.", "Spins are opposed in all of the Cr–Cr pairs at 5.90 Å. The spins form alternating (1 −1 0) layers, 4.8 Å apart.", "This is the lowest state found from eight collinear starts. The list's distances and energies, per Cr, are from rougher runs with fewer k-points, on the structure relaxed from parallel spins. With the full k-points, and relaxed only where that promised a gain, this state lies 4.6 meV per Cr below parallel spins. Relaxing this order promised next to no gain, so its structure is the one to which the parallel start relaxed. The list leaves out further states, from −0.1 up.", "Without a U, the gap in r²SCAN of a compound with moments on an open d shell can be several times too narrow."]}}